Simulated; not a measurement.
{"material": "amorphous SiO₂/largely crystalline HfO₂ with an oxide layer of 75% Dy and 25% Y", "family": "dipole layers between amorphous silica and largely crystalline hafnia", "design": {"dopant": "Y", "codopant": "Dy", "share": 75}, "added_cations_1e14_per_cm2": {"Dy": 5.44, "Y": 1.81}, "method": "Learned potentials made this structure. NEP89 quenched the two films, and PET-MAD relaxed them, and then, with every mass set to 25 u, melted the middle of the stack at 5000 K, held it at 3200 K for 4.5 ps, cooled it to 1400 K in 9 ps and then to 100 K, and relaxed it. r²SCAN in our DFT code at 500 eV (PAW, Γ point, dipole correction) then relaxed it for up to 12 steps, towards 0.12 eV/Å. Atoms tagged 0 stayed where the potentials put them, and those tagged 2 moved as one body. The undoped stacks' and crystalline oxides' values were calculated beforehand in our DFT code, with the same PAW files. A threshold shift is the vacuum step of a blank, which is the same stack with a layer of HfO₂, less this stack's. The learned potential is poor for open 4f shells, so it melted Y in place of Dy, and only the DFT relaxation tells the two apart. There Dy is trivalent, with its 4f electrons held in the core, so their levels are left out of the gap.", "check_against_measurements": "This method missed its check: for six elements, differences between mean shifts were 0.32 V off, where 0.25 was allowed and predicting no change gives 0.44. That supports a large change's direction, and not its size. The other quantities are unchecked. Measured with Dy alone, in other stacks: about −0.25 V from a 1 nm cap, of which an unknown share reached the interface (Van Elshocht et al., Journal of Vacuum Science and Technology B 27, 209, 2009). Measured with Y alone, in other stacks: −0.14 V for 0.1 nm of its oxide, and −0.22 V for 0.7 nm (Zheng et al., IEEE Transactions on Electron Devices, 2022).", "limits": "There is no silicon channel, gate metal or fixed charge, and the layer was put at the interface by hand. The potentials have no explicit long-range electrostatics. PET-MAD's energies favour large dipoles more than r²SCAN's do, so it probably exaggerates differences between layers. The slab's free faces can set its gap. The melt's height is fixed by an assumed volume for each oxide, which the added thickness mostly repeats.", "note": "This is one small glass. Its step scatters from glass to glass by 0.6 to 1.2 V, depending on the layer, so only the mean of many is a prediction. A state's shares are as our DFT code divides it among the atoms, and another division would give other shares.", "caution": "Some of these results are doubtful; see the notes after them.", "zero_of_the_shifts": "The blank only adds HfO₂ to HfO₂, which should shift nothing, yet its vacuum step lies 0.26 ± 0.05 V from that of the stack with no layer, for an unknown cause. So the zero of these shifts is unsure by about that much, and those from the blank were mostly more negative than the measured ones.", "threshold_shift_of_all_cells_V": {"mean": -0.321, "standard_error": 0.068, "cells": 128, "mean_from_the_stack_with_no_layer": -0.056}, "r2SCAN": {"vacuum_step_hafnia_less_silica_eV": 0.354, "slab_gap_eV": 3.746, "highest_filled_state_shares": {"Si": 0.0, "O": 0.95, "Hf": 0.04, "Y": 0.0, "Dy": 0.0}, "lowest_empty_state_shares": {"Si": 0.23, "O": 0.68, "Hf": 0.01, "Y": 0.01, "Dy": 0.06}, "threshold_shift_V": -1.747, "largest_force_left_eV_per_angstrom": 0.076, "dopants": {"Dy": {"effective_coordination_number": 4.88, "oxygen_bond_angstrom": 2.252, "share_of_its_oxygens_on_Si": 0.44, "share_of_its_oxygens_on_Hf": 0.64}, "Y": {"effective_coordination_number": 5.45, "oxygen_bond_angstrom": 2.322, "share_of_its_oxygens_on_Si": 0.33, "share_of_its_oxygens_on_Hf": 0.75}}, "Si_O_Si_bridges": 42, "oxygens_on_one_Si": 12, "O_O_bonds": 0}, "structure_from_the_learned_potentials": {"cell_angstrom": [10.5, 10.5, 29.0], "elements": "Si O O O O O O O O O Si Si O Si O O O O O Si O O Si Si Si O O Si O O O O O Si Si Si Si O O O Si O Si O O Si O Si O O O O O O O Si Si O O Si O Si Si O O Si O O O O O Si Hf Hf O Hf Hf O O O Hf O Hf O O O O O O O O O O O Hf Hf O O O O O O O O O O O Hf O O O Hf O Hf Hf O Hf O O Hf O Hf Hf O O Hf O O Hf O O Hf Hf O Hf O O O Hf O Hf O O Hf Y Dy O O Y Dy O O O O Dy O Dy O O Dy O O O Dy", "tags": "01001000000011111010000110011010001111010101011010101011001001100001111011121212221222222221112211222112122112121211121212221112211121211112122111111111111111111111", "positions_angstrom": [[1.001, 0.464, 6.165], [0.662, 9.048, 9.894], [0.733, 9.462, 5.538], [10.414, 1.648, 5.823], [6.746, 9.612, 15.108], [9.079, 9.995, 8.502], [3.467, 5.588, 7.377], [7.79, 6.24, 5.177], [2.524, 7.428, 5.552], [0.857, 7.606, 7.49], [3.625, 1.691, 6.628], [9.263, 5.832, 5.759], [9.154, 1.118, 12.11], [2.603, 6.666, 12.764], [7.835, 3.424, 12.105], [10.27, 4.129, 11.046], [8.386, 5.769, 12.376], [1.061, 4.887, 7.726], [8.298, 0.416, 16.761], [0.24, 6.236, 8.119], [2.949, 3.075, 7.115], [9.174, 3.035, 7.856], [0.988, 7.881, 5.887], [8.711, 4.616, 11.319], [1.111, 4.964, 10.544], [4.939, 6.402, 5.228], [7.831, 2.153, 5.798], [0.254, 1.068, 11.72], [10.35, 7.749, 12.189], [4.55, 7.909, 7.309], [4.748, 1.714, 10.142], [6.599, 3.22, 7.856], [0.977, 0.293, 7.77], [2.572, 4.368, 7.989], [7.849, 1.893, 11.533], [0.103, 10.328, 9.047], [0.936, 8.61, 11.45], [7.304, 9.083, 10.357], [10.41, 6.859, 5.167], [5.637, 8.119, 12.151], [3.802, 6.824, 6.344], [7.89, 2.136, 9.938], [9.294, 2.764, 6.233], [8.038, 4.696, 9.802], [5.089, 1.95, 5.961], [5.787, 8.458, 10.609], [2.346, 4.26, 9.668], [7.906, 3.385, 8.833], [1.222, 2.02, 12.603], [3.947, 0.714, 7.862], [2.43, 7.918, 11.701], [9.305, 6.053, 7.384], [0.243, 1.085, 10.1], [6.349, 5.993, 7.338], [4.667, 3.322, 12.346], [4.867, 1.841, 11.761], [7.565, 9.588, 8.832], [6.233, 4.165, 5.402], [5.984, 9.663, 17.463], [6.339, 5.727, 5.732], [6.504, 0.295, 8.607], [4.959, 0.453, 9.113], [6.738, 0.129, 16.387], [2.498, 0.951, 5.717], [7.126, 8.416, 7.813], [6.422, 2.822, 6.269], [9.533, 4.225, 5.507], [0.438, 6.226, 9.737], [5.652, 7.153, 9.637], [3.962, 0.781, 12.572], [4.729, 9.594, 10.016], [5.906, 7.376, 8.044], [1.847, 3.434, 19.499], [8.953, 8.479, 19.741], [0.709, 4.38, 14.697], [8.836, 7.155, 23.404], [5.384, 9.432, 19.423], [1.833, 8.409, 21.82], [4.682, 6.936, 16.533], [1.836, 0.435, 22.015], [3.585, 9.822, 22.304], [5.335, 8.41, 21.822], [8.65, 4.523, 19.03], [0.089, 6.005, 23.828], [3.585, 3.198, 23.775], [8.836, 5.683, 22.018], [0.086, 8.445, 23.777], [5.334, 3.159, 21.819], [7.082, 3.197, 23.774], [7.085, 8.448, 23.78], [3.587, 0.758, 23.828], [10.112, 5.224, 17.383], [0.24, 0.166, 17.564], [10.142, 2.811, 18.551], [3.586, 4.57, 22.304], [0.086, 9.82, 22.306], [2.495, 6.043, 18.537], [6.968, 4.481, 20.182], [0.086, 3.197, 23.773], [7.085, 0.758, 23.833], [1.836, 3.16, 21.819], [7.257, 9.738, 20.146], [5.904, 1.518, 16.148], [3.586, 6.008, 23.831], [3.48, 9.549, 20.13], [8.835, 8.41, 21.822], [5.338, 0.434, 22.014], [9.975, 9.145, 16.294], [7.328, 5.196, 17.537], [5.334, 5.684, 22.015], [2.2, 1.485, 19.286], [7.085, 9.82, 22.308], [0.52, 8.276, 19.526], [1.837, 7.155, 23.402], [5.665, 2.866, 19.656], [7.541, 2.526, 18.644], [0.184, 3.614, 16.492], [8.835, 0.433, 22.019], [3.617, 9.477, 14.488], [5.336, 1.905, 23.402], [8.948, 7.707, 15.255], [8.835, 1.906, 23.404], [5.335, 7.155, 23.404], [7.084, 6.009, 23.828], [2.9, 9.926, 17.467], [9.2, 1.084, 18.529], [8.803, 3.096, 16.108], [0.086, 0.758, 23.829], [1.837, 1.907, 23.402], [9.028, 6.505, 19.43], [8.612, 8.614, 17.802], [1.71, 10.047, 19.102], [7.084, 4.571, 22.304], [10.067, 10.425, 19.985], [0.087, 4.571, 22.303], [1.842, 6.976, 14.152], [6.284, 4.414, 14.885], [0.296, 4.729, 20.026], [0.631, 6.505, 18.624], [1.838, 5.685, 22.012], [2.219, 0.289, 13.944], [3.582, 8.449, 23.774], [8.835, 3.159, 21.82], [6.875, 3.46, 16.496], [3.626, 1.606, 17.277], [2.417, 3.615, 13.625], [1.006, 10.141, 12.169], [5.822, 7.532, 18.92], [10.078, 6.507, 13.919], [2.877, 8.08, 16.067], [0.847, 9.835, 14.947], [5.052, 1.092, 19.096], [2.695, 1.906, 15.01], [2.041, 3.331, 17.445], [5.468, 9.813, 13.45], [0.818, 7.773, 16.926], [4.603, 5.766, 18.454], [3.737, 4.059, 20.034], [5.103, 3.567, 17.815], [6.865, 7.517, 16.847], [3.973, 5.897, 13.084], [1.744, 5.377, 12.0], [6.445, 1.218, 12.081], [6.001, 5.057, 12.982]]}, "structure_after_r2SCAN": {"cell_angstrom": [10.5, 10.5, 29.0], "elements": "Si O O O O O O O O O Si Si O Si O O O O O Si O O Si Si Si O O Si O O O O O Si Si Si Si O O O Si O Si O O Si O Si O O O O O O O Si Si O O Si O Si Si O O Si O O O O O Si Hf Hf O Hf Hf O O O Hf O Hf O O O O O O O O O O O Hf Hf O O O O O O O O O O O Hf O O O Hf O Hf Hf O Hf O O Hf O Hf Hf O O Hf O O Hf O O Hf Hf O Hf O O O Hf O Hf O O Hf Y Dy O O Y Dy O O O O Dy O Dy O O Dy O O O Dy", "tags": "01001000000011111010000110011010001111010101011010101011001001100001111011121212221222222221112211222112122112121211121212221112211121211112122111111111111111111111", "positions_angstrom": [[1.001, 0.464, 6.165], [0.658, 9.125, 9.858], [0.733, 9.462, 5.538], [10.414, 1.648, 5.823], [6.706, 10.164, 14.753], [9.079, 9.995, 8.502], [3.467, 5.588, 7.377], [7.79, 6.24, 5.177], [2.524, 7.428, 5.552], [0.857, 7.606, 7.49], [3.625, 1.691, 6.628], [9.263, 5.832, 5.759], [9.225, 1.247, 12.088], [2.547, 6.849, 12.686], [7.919, 3.546, 12.082], [10.284, 4.177, 10.955], [8.437, 5.96, 12.207], [1.061, 4.887, 7.726], [8.153, 0.999, 16.465], [0.24, 6.236, 8.119], [2.949, 3.075, 7.115], [9.174, 3.035, 7.856], [0.988, 7.881, 5.887], [8.748, 4.724, 11.262], [1.104, 5.04, 10.504], [4.939, 6.402, 5.228], [7.831, 2.153, 5.798], [0.304, 1.256, 11.626], [10.394, 8.002, 12.226], [4.55, 7.909, 7.309], [4.793, 1.813, 10.048], [6.599, 3.22, 7.856], [0.977, 0.293, 7.77], [2.572, 4.368, 7.989], [7.904, 2.014, 11.548], [0.081, 10.392, 9.041], [0.978, 8.799, 11.424], [7.306, 9.059, 10.347], [10.41, 6.859, 5.167], [5.644, 8.034, 12.127], [3.802, 6.824, 6.344], [7.894, 2.166, 9.935], [9.294, 2.764, 6.233], [8.034, 4.731, 9.747], [5.089, 1.95, 5.961], [5.796, 8.452, 10.602], [2.359, 4.317, 9.66], [7.906, 3.385, 8.833], [1.296, 2.261, 12.416], [3.947, 0.714, 7.862], [2.462, 8.078, 11.601], [9.305, 6.053, 7.384], [0.197, 1.205, 10.005], [6.349, 5.993, 7.338], [4.803, 3.599, 12.085], [4.949, 2.074, 11.654], [7.565, 9.588, 8.832], [6.233, 4.165, 5.402], [5.845, 10.167, 17.082], [6.339, 5.727, 5.732], [6.504, 0.295, 8.607], [4.97, 0.491, 9.122], [6.623, 0.65, 16.047], [2.498, 0.951, 5.717], [7.126, 8.416, 7.813], [6.422, 2.822, 6.269], [9.533, 4.225, 5.507], [0.418, 6.295, 9.714], [5.62, 7.158, 9.626], [3.978, 1.094, 12.479], [4.764, 9.658, 10.096], [5.906, 7.376, 8.044], [1.77, 3.879, 19.175], [8.977, 8.971, 19.347], [0.745, 4.635, 14.401], [8.8, 7.912, 22.958], [5.404, 9.977, 19.067], [1.797, 9.166, 21.373], [4.821, 7.376, 16.146], [1.8, 1.191, 21.568], [3.549, 10.578, 21.857], [5.299, 9.166, 21.375], [8.62, 5.044, 18.63], [0.053, 6.762, 23.381], [3.549, 3.955, 23.328], [8.8, 6.439, 21.572], [0.05, 9.202, 23.33], [5.298, 3.915, 21.372], [7.046, 3.954, 23.328], [7.049, 9.204, 23.333], [3.551, 1.515, 23.382], [10.13, 5.664, 16.863], [0.103, 0.689, 17.231], [10.099, 3.28, 18.292], [3.55, 5.327, 21.857], [0.05, 10.576, 21.86], [2.578, 6.996, 17.82], [6.91, 5.145, 19.734], [0.05, 3.953, 23.326], [7.049, 1.514, 23.386], [1.8, 3.916, 21.372], [7.3, 10.448, 19.682], [5.791, 2.037, 15.822], [3.55, 6.764, 23.384], [3.485, 10.176, 19.716], [8.799, 9.166, 21.375], [5.302, 1.19, 21.568], [9.815, 9.719, 15.919], [7.344, 5.682, 17.12], [5.298, 6.441, 21.569], [2.166, 1.962, 18.88], [7.049, 10.577, 21.862], [0.5, 8.727, 19.027], [1.801, 7.911, 22.955], [5.646, 3.452, 19.281], [7.51, 3.079, 18.342], [0.173, 3.939, 16.179], [8.799, 1.19, 21.573], [3.486, 9.715, 14.252], [5.3, 2.662, 22.956], [8.741, 8.162, 15.016], [8.799, 2.662, 22.957], [5.299, 7.912, 22.958], [7.048, 6.765, 23.382], [2.767, 10.371, 17.076], [9.082, 1.545, 18.257], [8.768, 3.538, 15.794], [0.05, 1.514, 23.382], [1.801, 2.663, 22.955], [8.997, 7.04, 18.878], [8.511, 9.277, 17.481], [1.686, 10.512, 18.755], [7.048, 5.327, 21.857], [10.14, 10.901, 19.672], [0.051, 5.327, 21.856], [1.831, 7.234, 14.067], [6.286, 4.867, 14.547], [0.335, 5.372, 19.531], [0.632, 6.995, 18.079], [1.802, 6.441, 21.565], [2.204, 0.661, 13.811], [3.546, 9.205, 23.327], [8.799, 3.916, 21.373], [6.846, 3.922, 16.145], [3.606, 2.089, 16.992], [2.533, 3.919, 13.444], [1.139, 10.36, 12.006], [5.848, 8.065, 18.618], [10.047, 6.803, 13.985], [2.866, 8.362, 15.93], [0.545, 10.548, 14.572], [5.05, 1.668, 18.741], [2.728, 2.272, 14.852], [2.041, 3.91, 17.151], [5.329, 9.944, 13.226], [0.606, 8.255, 16.38], [4.626, 6.314, 18.087], [3.615, 4.73, 19.592], [5.098, 4.124, 17.463], [6.925, 7.96, 16.524], [3.862, 5.988, 13.0], [1.699, 5.576, 11.906], [6.469, 1.369, 12.027], [5.98, 5.474, 12.654]]}, "notes_on_the_results": {"known_limit": "Where our DFT code holds a lanthanide's 4f shell in the core, it uses pslibrary's PAW files with an added f projector. That projector was set by agreement with VASP, so a repeat in VASP isn't wholly independent. "}, "run_times": ["melt and quench of 2 cells with the learned potential PET-MAD, 64 runs (164 atoms): 2,912 to 4,964 s each on 4 vCPUs (AMD EPYC, Intel Xeon).", "r²SCAN relaxation in our DFT code, 128 runs (164 atoms): 131 to 1,145 s each on 16 vCPUs (AMD EPYC, Intel Xeon).", "HSE06 single point in our DFT code, 4 runs (164 atoms): 548 to 1,209 s each on 16 vCPUs (AMD EPYC, Intel Xeon)."]}